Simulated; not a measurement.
{"formula": "Co2CuSnGe", "space_group": "Pmma", "property": "Bader charges", "method": {"name": "r²SCAN, with Bader's analysis of the density", "program": "our DFT code", "known_error": "In our tests on over 100 crystals, our DFT code's and VASP's mean charges of an element differed by 0.01 e in the median, and by about 0.3 e at most, in perchlorates, where our DFT code's match a calculation with all the electrons."}, "notes": ["Sites are numbered by element in the order of the structure's list, and are given only where an element's atoms differ by 0.05 e or more.", "A Bader charge is not an oxidation state: in a salt it's usually smaller, and in an alloy it also counts how the atoms share the space.", "Our own script averages the atoms' charges, and gives any maximum of the density on a bond between two like atoms of a non-metal or metalloid to those atoms.", "Electrons between the atoms, as in an electride, count as an atom's unless the density has a maximum there.", "The values leave out spin–orbit coupling.", "The remaining notes are on the crystal's structure and ground state.", "r²SCAN puts the magnetic metals Cr, Fe and Co too low in energy beside many of their compounds, so one that has been made can seem unstable, most of all where that element is among its competing phases. r²SCAN puts grey tin, the reference for Sn, about 0.1 eV per atom too far below white tin, the metal (against the real difference in Mehl et al., arXiv:2010.07168). So a metal's formation energy can be about 0.1 eV too high for each Sn atom, as our fit to measured intermetallics also finds, with a wide scatter. That changes its energy above the hull only where elemental Sn is a competing phase.", "r²SCAN can give a metal moments that are too large, or that the real one lacks, and can choose the wrong order."], "caution": "The crystal's structure or ground state is in some doubt; see the notes after the results.", "structure": {"cell": {"a": 4.987, "b": 4.136, "c": 6.741}, "sites": [["Co", "2a", 0, 0, 0], ["Co", "2e", 0.25, 0, 0.3611], ["Cu", "2d", 0, 0.5, 0.5], ["Sn", "2f", 0.25, 0.5, 0.1329], ["Ge", "2e", 0.25, 0, 0.7023]], "relaxed_in": "r²SCAN", "starting_structure": "a calculated one, made by putting other elements into a structure from the Materials Project or the Crystallography Open Database and relaxing it with the learned potential PET-OMat"}, "values": {"mean_charges_e": {"Co": -0.18, "Cu": -0.02, "Sn": 0.4, "Ge": -0.01}, "charges_of_unlike_sites_e": {"Co1": -0.27, "Co2": -0.1}, "mean_basin_volumes_Å3": {"Co": 11.7, "Cu": 12.5, "Sn": 17.7, "Ge": 15.8}}, "ground_state": {"method": "r²SCAN", "program": "our DFT code", "energy_above_hull_meV_per_atom": 47, "magnetic_order": "ferromagnetic", "kind_of_order_is_decided_in_this_method": false}, "notes_on_the_results": {"notes": ["The remaining notes are on the crystal's structure and ground state.", "The magnetic order is undecided, since the lowest states are too close to rank with confidence."]}, "run_times": {"this_property": ["Our DFT code, r²SCAN single point with Bader charges (10 atoms, 672 k-points, spin-polarised): 66 s on 16 vCPUs (AMD EPYC)."]}}